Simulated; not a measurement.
{"formula": "ScPtCu4", "space_group": "F-43m", "property": "relaxed structure and formation energy", "method": {"name": "r²SCAN", "program": "dft", "known_error": "On alloys and other crystals with few anions or none in our tests, it missed measured formation enthalpies by 0.05 eV per atom and volumes by 1.5% on average. Its competing phases and elements may have used any of our builds. Put on one zero, their energies agreed within 0.13 meV per atom in nine of ten, but about one magnetic run in fifty ended in another state."}, "notes": ["A learned potential took the relaxation's first steps, and DFT finished it. No distortion of lower symmetry was looked for, except any that an order of spins or orbitals brings, so the crystal may be unstable against one.", "The values with spin–orbit coupling rest on a further run, with no atom moved. All the others leave it out.", "The hull is built from a list of measured and predicted phases of these elements, in the same method. Most of those were relaxed by a learned potential and then loosely by DFT, which in a few left the potential's cell as it was.", "In our tests the cohesive energies of 22 transition metals missed by 0.4 eV per atom on average, and a compound carries its elements' errors in proportion.", "The states at the Fermi level are averaged over about 0.1 eV.", "The formation energy is relative to hcp Sc (ferromagnetic in r²SCAN, unlike the real metal; the moments lower that metal by about 40 meV per Sc atom), fcc Pt and fcc Cu.", "Our list of phases has no other structure of this formula, so none was compared."], "values": {"formation_energy_eV_per_atom": -0.42, "energy_above_hull_meV_per_atom": 20, "cohesive_energy_eV_per_atom": 4.63, "band_gap_eV": 0.0, "states_at_fermi_level_per_eV_per_atom": 0.76, "unenhanced_sommerfeld_coefficient_mJ_per_K2_per_mol_of_atoms": 1.79, "density_g_per_cm3": 10.27, "volume_Å3_per_atom": 13.32, "magnetic_order": "none", "formation_energy_with_spin_orbit_eV_per_atom": -0.412, "band_gap_with_spin_orbit_eV": 0.0, "states_at_fermi_level_with_spin_orbit_per_eV_per_atom": 0.74, "dimensions_of_bonding": 3, "is_polar": false, "nearest_neighbours_Å": {"Cu–Cu": 2.41, "Pt–Cu": 2.83, "Sc–Cu": 2.84}, "neighbours": {"Sc": "12 Cu at 2.84 Å and 4 Pt at 2.96 Å", "Pt": "12 Cu at 2.83 Å and 4 Sc at 2.96 Å", "Cu": "6 Cu (3 at 2.41 and 3 at 2.42 Å), 3 Pt at 2.83 Å and 3 Sc at 2.84 Å [icosahedron]"}, "lowest_mixture_of_other_formulas": [{"formula": "Cu", "share_of_atoms": 0.667}, {"formula": "ScPt", "space_group": "Cmcm", "share_of_atoms": 0.333, "formation_energy_eV_per_atom": -1.32, "structure_is_from": "OQMD"}], "energy_above_that_mixture_meV_per_atom": 20}, "structure": {"cell": {"a": 6.838}, "sites": [["Sc", "4a", 0, 0, 0], ["Pt", "4c", 0.25, 0.25, 0.25], ["Cu", "16e", 0.6246, 0.6246, 0.6246]], "relaxed_in": "r²SCAN", "before_relaxation": {"source": "a calculated one from the Alexandria database", "space_group": "F-43m", "cell": {"a": 6.913}, "sites": [["Sc", "4a", 0, 0, 0], ["Pt", "4c", 0.25, 0.25, 0.25], ["Cu", "16e", 0.6247, 0.6247, 0.6247]]}}, "notes_on_the_results": {"notes": ["The ScPt in the mixture lies 15 meV per atom below a measured form, which is in space group Pm-3m (COD 1523662).", "The relaxed crystal is itself among the listed phases, one from Alexandria.", "No lower state came from starting with parallel or opposed spins."]}, "run_times": {"relaxation_and_ground_state": ["The learned potential PET-MAD, first guess at the structure, which DFT may not use (6 atoms): 10 s on 4 vCPUs (AMD EPYC).", "r²SCAN single point, 9 runs: from 4 s (6 atoms, 8×8×8 k-mesh, light settings) to 17 s (12 atoms, 256 k-points, spin-polarised, light settings) on 4 vCPUs (AMD EPYC), summing to 76 s.", "r²SCAN relaxation (6 atoms, 8×8×8 k-mesh, 2 steps): 8 s on 4 vCPUs (AMD EPYC).", "r²SCAN single point with band energies (6 atoms, 8×8×8 k-mesh, bands at 108 k-points): 10 s on 4 vCPUs (AMD EPYC).", "r²SCAN single point with density of states (6 atoms, 6×6×6 k-mesh, 12×12×12 k-mesh for the density of states): 9 s on 4 vCPUs (AMD EPYC).", "r²SCAN+SOC single point with density of states (6 atoms, 6×6×6 k-mesh, 12×12×12 k-mesh for the density of states): 11 s on 16 vCPUs (AMD EPYC).", "Together these used 10 vCPU-minutes."]}}